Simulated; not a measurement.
{"formula": "Ti2Ir2BiSb", "space_group": "Pm", "property": "electric field gradients and quadrupole couplings", "method": {"name": "r²SCAN", "program": "dft", "known_error": "These runs use's own PAW data, which differ from the ground state's."}, "notes": ["Spin–orbit coupling is left out, which can move the gradients at and beside Ir, Bi and Sb. In our tests it moved some heavy elements' by next to nothing, and Bi's in Bi₂Se₃ by over half.", "The remaining notes are on the crystal's structure and ground state.", "With spin–orbit coupling a gap in r²SCAN is usually too narrow, so it needn't be nearer the real one than the gap without."], "caution": "Some of these results are doubtful; see the notes after them.", "structure": {"cell": {"a": 10.741, "b": 4.38, "c": 10.758, "beta": 109.5}, "sites": [["Ti", "1a", 0, 0, 0], ["Ti", "1a", 0.246, 0, 0.7508], ["Ti", "1a", 0.497, 0, 0.503], ["Ti", "1a", 0.7477, 0, 0.2569], ["Ti", "1b", 0.1228, 0.5, 0.3825], ["Ti", "1b", 0.3727, 0.5, 0.1272], ["Ti", "1b", 0.6209, 0.5, 0.8759], ["Ti", "1b", 0.8743, 0.5, 0.6267], ["Ir", "1a", 0.0021, 0, 0.7515], ["Ir", "1a", 0.2452, 0, 0.507], ["Ir", "1a", 0.5034, 0, 0.2582], ["Ir", "1a", 0.7473, 0, 0.0021], ["Ir", "1b", 0.1246, 0.5, 0.1211], ["Ir", "1b", 0.368, 0.5, 0.8726], ["Ir", "1b", 0.6163, 0.5, 0.6226], ["Ir", "1b", 0.8735, 0.5, 0.3851], ["Bi", "1a", 0.2482, 0, 0.2545], ["Bi", "1a", 0.4966, 0, 0.003], ["Bi", "1a", 0.7481, 0, 0.7512], ["Bi", "1b", 0.8746, 0.5, 0.1305], ["Sb", "1a", 0.9972, 0, 0.5034], ["Sb", "1b", 0.1225, 0.5, 0.8752], ["Sb", "1b", 0.3713, 0.5, 0.6272], ["Sb", "1b", 0.6229, 0.5, 0.3789]], "relaxed_in": "r²SCAN", "starting_structure": "a calculated one from the Open Quantum Materials Database"}, "values": {"sites": {"Ti1": {"Vzz_1e21_V_per_m2": 0.42, "asymmetry": 0.9, "isotope": "49Ti", "quadrupole_coupling_size_MHz": 2.48, "highest_NQR_line_MHz": 0.486}, "Ti2": {"Vzz_1e21_V_per_m2": 0.38, "asymmetry": 0.33, "isotope": "49Ti", "quadrupole_coupling_size_MHz": 2.3, "highest_NQR_line_MHz": 0.487}, "Ti3": {"Vzz_1e21_V_per_m2": 0.84, "asymmetry": 0.72, "isotope": "49Ti", "quadrupole_coupling_size_MHz": 5.02, "highest_NQR_line_MHz": 1.02}, "Ti4": {"Vzz_1e21_V_per_m2": -0.42, "asymmetry": 0.42, "isotope": "49Ti", "quadrupole_coupling_size_MHz": 2.53, "highest_NQR_line_MHz": 0.532}, "Ti5": {"Vzz_1e21_V_per_m2": 0.72, "asymmetry": 0.23, "isotope": "49Ti", "quadrupole_coupling_size_MHz": 4.3, "highest_NQR_line_MHz": 0.917}, "Ti6": {"Vzz_1e21_V_per_m2": -0.79, "asymmetry": 0.68, "isotope": "49Ti", "quadrupole_coupling_size_MHz": 4.73, "highest_NQR_line_MHz": 0.964}, "Ti7": {"Vzz_1e21_V_per_m2": 0.37, "asymmetry": 0.66, "isotope": "49Ti", "quadrupole_coupling_size_MHz": 2.22, "highest_NQR_line_MHz": 0.454}, "Ti8": {"Vzz_1e21_V_per_m2": -0.62, "asymmetry": 0.23, "isotope": "49Ti", "quadrupole_coupling_size_MHz": 3.72, "highest_NQR_line_MHz": 0.793}, "Ir1": {"Vzz_1e21_V_per_m2": 5.09, "asymmetry": 0.06, "isotope": "191Ir", "quadrupole_coupling_size_MHz": 100, "highest_NQR_line_MHz": 50.2}, "Ir2": {"Vzz_1e21_V_per_m2": 4.9, "asymmetry": 0.1, "isotope": "191Ir", "quadrupole_coupling_size_MHz": 96.8, "highest_NQR_line_MHz": 48.5}, "Ir3": {"Vzz_1e21_V_per_m2": -5.86, "asymmetry": 0.77, "isotope": "191Ir", "quadrupole_coupling_size_MHz": 116, "highest_NQR_line_MHz": 63.3}, "Ir4": {"Vzz_1e21_V_per_m2": 1.03, "asymmetry": 0.18, "isotope": "191Ir", "quadrupole_coupling_size_MHz": 20.4, "highest_NQR_line_MHz": 10.2}, "Ir5": {"Vzz_1e21_V_per_m2": -3.89, "asymmetry": 0.04, "isotope": "191Ir", "quadrupole_coupling_size_MHz": 76.7, "highest_NQR_line_MHz": 38.4}, "Ir6": {"Vzz_1e21_V_per_m2": -5.22, "asymmetry": 0.93, "isotope": "191Ir", "quadrupole_coupling_size_MHz": 103, "highest_NQR_line_MHz": 58.5}, "Ir7": {"Vzz_1e21_V_per_m2": 5.3, "asymmetry": 0.93, "isotope": "191Ir", "quadrupole_coupling_size_MHz": 105, "highest_NQR_line_MHz": 59.5}, "Ir8": {"Vzz_1e21_V_per_m2": 5.2, "asymmetry": 0.12, "isotope": "191Ir", "quadrupole_coupling_size_MHz": 103, "highest_NQR_line_MHz": 51.5}, "Bi1": {"Vzz_1e21_V_per_m2": 2.12, "asymmetry": 0.04, "Vzz_axis": "at 88° to its shortest bond (to Ir)", "isotope": "209Bi", "quadrupole_coupling_size_MHz": 21.6, "highest_NQR_line_MHz": 3.6}, "Bi2": {"Vzz_1e21_V_per_m2": 2.61, "asymmetry": 0.48, "Vzz_axis": "at 85° to its shortest bond (to Ir)", "isotope": "209Bi", "quadrupole_coupling_size_MHz": 26.6, "highest_NQR_line_MHz": 4.35}, "Bi3": {"Vzz_1e21_V_per_m2": -1.22, "asymmetry": 0.12, "Vzz_axis": "at 13° to its shortest bond (to Ir)", "isotope": "209Bi", "quadrupole_coupling_size_MHz": 12.5, "highest_NQR_line_MHz": 2.08}, "Bi4": {"Vzz_1e21_V_per_m2": 3.77, "asymmetry": 0.4, "Vzz_axis": "towards a neighbouring Ir", "isotope": "209Bi", "quadrupole_coupling_size_MHz": 38.5, "highest_NQR_line_MHz": 6.33}, "Sb1": {"Vzz_1e21_V_per_m2": -0.53, "asymmetry": 0.21, "isotope": "121Sb", "quadrupole_coupling_size_MHz": 7.02, "highest_NQR_line_MHz": 2.09}, "Sb2": {"Vzz_1e21_V_per_m2": -1.13, "asymmetry": 0.08, "isotope": "121Sb", "quadrupole_coupling_size_MHz": 14.8, "highest_NQR_line_MHz": 4.44}, "Sb3": {"Vzz_1e21_V_per_m2": 1.32, "asymmetry": 0.42, "isotope": "121Sb", "quadrupole_coupling_size_MHz": 17.4, "highest_NQR_line_MHz": 5.04}, "Sb4": {"Vzz_1e21_V_per_m2": 1.57, "asymmetry": 0.3, "isotope": "121Sb", "quadrupole_coupling_size_MHz": 20.7, "highest_NQR_line_MHz": 6.09}}}, "ground_state": {"method": "r²SCAN", "program": "dft", "energy_above_hull_meV_per_atom": 40, "magnetic_order": "none"}, "notes_on_the_results": {"notes": ["The gradients are for atoms at rest. Vzz is the tensor's principal value of largest size. A coupling is the size of eQVzz/h, for the isotope's tabulated quadrupole moment Q (Stone, IAEA, INDC(NDS)-0833, 2021, and for Bi arXiv:2503.19488). A site's number counts its element's sites in the structure's order.", "By Löwdin's projections in the DFT code, Bi1's p orbital along the axis of Vzz holds 1.21 electrons, and the two across it 1.21 each on average; Bi2's p orbital along the axis of Vzz holds 1.21 electrons, and the two across it 1.21 each on average; Bi4's p orbital along the axis of Vzz holds 1.21 electrons, and the two across it 1.22 each on average. These counts move charge from anions to cations, so they compare only between sites with like neighbours, and to about 0.03 electron. In our tests an imbalance of under 0.2 electron followed the gradient poorly.", "The gradient at Ir1, Ir2, Ir3, Ir4, Ir5, Ir6, Ir7 and Ir8 is less sure than the known error says.", "Where the asymmetry is near 1, Vzz's sign and axis say little.", "The remaining notes are on the crystal's structure and ground state.", "The ground state's band edges weren't searched for again with spin–orbit coupling, so its gap with that may be too wide.", "Without spin–orbit coupling, a narrow gap in r²SCAN of a compound of Sb, Te, Hg or Tl can be too wide as well as too narrow."]}, "run_times": {"this_property": ["r²SCAN single point with electric field gradients (24 atoms, 84 k-points): 74 s on 4 vCPUs (Intel Xeon).", "r²SCAN single point (24 atoms, 84 k-points): 68 s on 16 vCPUs (Intel Xeon).", "Together these used 23 vCPU-minutes."]}}